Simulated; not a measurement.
{"material": "TiCr₂ on InGaP₂(110)", "family": "metallic compounds on III–V and II–VI semiconductors", "design": {"semiconductor": "InGaP2", "face": "(110)", "contact": "TiCr2"}, "name": "TiCr₂ on InGaP₂(110)", "semiconductor": "InGaP2", "semiconductor_face": "(110)", "contact": "TiCr2", "contact_structure": "relaxed from COD 1525361", "contact_space_group": "P6_3/mmc", "spin": "none, so any magnetic order is left out", "terminating_element": null, "segregated_element": null, "method": "Periodic cells of alternating semiconductor and contact, each with two interfaces and its own orientation of the contact, which takes the strain. The learned potential PET-MAD chose each cell's endings and arrangement. Our DFT code then relaxed all but the semiconductor's middle in r²SCAN (PAW, 480 eV). A barrier joins r²SCAN's Fermi level to the bulk's HSE06 band edges through the electrostatic potential in that middle, with spin–orbit coupling in the valence edge. It and the interface energy are means of the cell's two interfaces. The interface energy is against the bulk semiconductor and the strained contact, whose strain energy is the learned potential's, at the chemical potentials given, which are in the middle of any range that is left free, and against the pure element for any added atoms. That with no reservoir has each cell at the potentials that favour it least, of those that the two crystals allow with the difference between the two mixed elements held as given. A relaxation has settled once its forces are under 0.12 eV/Å and the next step promises under 0.03 eV, or once they are under 0.35 eV/Å and two steps have gained under 0.03 eV.", "check_against_measurements": {"summary": "This method failed its comparison with measurements on such contacts. Against 47 published barriers of cleanly laid contacts on III–V crystals, nearly all pure metals and two on an antimony-covered face, it was 0.30 eV off (root mean square), and 0.19 eV too low on average. The difference between two contacts on one crystal was 0.22 eV off, which is worse than the 0.17 eV of predicting none, though the difference between two semiconductors under one metal did beat that. These compounds, the ordered alloys and interface energies are unchecked. So these values are this method's, and aren't known to be a real contact's.", "properties": {}}, "notes": ["every interface is clean and at 0 K; the search lets the outer 3 to 4 Å of each crystal mix, which for a reactive metal can take up most or all of the contact, as that may be only 11 Å thick", "the search is short and can miss the lowest arrangement, and the barriers have no image lowering or band bending", "the k-mesh is shifted to leave out the zone's centre, so states at a band's very edge aren't sampled; a negative barrier means that the Fermi level lies in the band, and its size is rough", "VASP supplied the band edges' small steps from the k-mesh to the true extrema, and the spin–orbit shift", "the two mixed elements' chemical potentials differ as the energies of formation of InP and GaP do, or as nearly as the contact allows", "InGaP₂ is an ordered crystal, which stands for the alloy with equal parts"], "caution": "Some of these results are doubtful; see the notes after them.", "electron_barrier_eV": 0.96, "hole_barrier_eV": 0.78, "hse06_band_gap_eV": 1.73, "interface_energy_J_per_m2": 0.12, "interface_energy_with_no_reservoir_J_per_m2": 0.23, "values_are": "means over the cells", "cells_without_a_result": 0, "barrier_standard_error_eV": 0.14, "barrier_standard_error_is": "from the 0.14 eV by which such a contact's cells usually scatter", "chemical_potentials_against_the_elements_eV": {"In": -0.35, "Ga": -0.64, "P": -0.35, "Ti": -0.12, "Cr": -0.06}, "cells": [{"contact_face": "(0001)", "contact_strains_percent": [-4.8, -5.9], "area_angstrom2": 91.5, "formula": "Cr85Ga24In26P51Ti51", "electron_barrier_eV": 0.96, "hole_barrier_eV": 0.78, "interface_energy_J_per_m2": 0.12, "rough_electron_barriers_at_the_semiconductors_upper_and_lower_faces_from_the_field_in_its_middle_eV": [1.04, 0.87], "depth_of_the_deepest_atom_whose_bonding_differs_from_the_bulks_angstrom": 3.8, "k_mesh": [4, 2, 1], "largest_force_eV_per_angstrom": 0.099, "relaxation_settled": true, "thickest_mixed_layer_angstrom": 2.5, "contact_atoms": 136, "contact_atoms_over_3.6_angstrom_from_the_semiconductors": 99, "structure_from_the_learned_potential": {"lattice_angstrom": [[-8.004, 0.0, 0.0], [-4.002, -11.427, 0.0], [-1.676, 2.444, 43.474]], "species": ["Cr", "Cr", "Cr", "Cr", "Cr", "Cr", "Cr", "Cr", "Cr", "Cr", "Cr", "Cr", "Cr", "Cr", "Cr", "Ti", "Ti", "Ti", "Ti", "Ti", "P", "Cr", "Cr", "Cr", "Cr", "Cr", "Ti", "Ti", "Ti", "Ti", "P", "P", "P", "P", "P", "Ti", "P", "Ga", "In", "In", "Ga", "Ga", "Ga", "In", "In", "In", "In", "In", "P", "P", "P", "P", "Ga", "P", "Ga", "P", "Ga", "P", "Ga", "P", "P", "In", "P", "In", "P", "In", "P", "In", "Ga", "P", "Ga", "P", "Ga", "P", "Ga", "P", "P", "In", "P", "In", "P", "In", "P", "In", "Ga", "P", "Ga", "P", "Ga", "P", "Ga", "P", "P", "In", "P", "In", "P", "In", "P", "In", "Ga", "P", "Ga", "P", "Ga", "P", "Ga", "P", "P", "P", "In", "P", "P", "In", "In", "In", "Ga", "Ga", "Ga", "Ga", "P", "In", "Ti", "Ti", "In", "P", "In", "P", "P", "P", "P", "P", "Ti", "Ti", "Ti", "Cr", "Cr", "Cr", "Ti", "Cr", "Cr", "P", "Ti", "Ti", "Ti", "Ti", "Ti", "Cr", "Cr", "Cr", "Cr", "Cr", "Cr", "Cr", "Cr", "Cr", "Cr", "Cr", "Cr", "Cr", "Cr", "Cr", "Ti", "Ti", "Ti", "Ti", "Ti", "Cr", "Cr", "Cr", "Cr", "Cr", "Ti", "Ti", "Ti", "Ti", "Ti", "Cr", "Cr", "Cr", "Cr", "Cr", "Cr", "Cr", "Cr", "Cr", "Cr", "Cr", "Cr", "Cr", "Cr", "Cr", "Ti", "Ti", "Ti", "Ti", "Ti", "Cr", "Cr", "Cr", "Cr", "Cr", "Ti", "Ti", "Ti", "Ti", "Ti", "Cr", "Cr", "Cr", "Cr", "Cr", "Cr", "Cr", "Cr", "Cr", "Cr", "Cr", "Cr", "Cr", "Cr", "Cr", "Ti", "Ti", "Ti", "Ti", "Ti", "Cr", "Cr", "Cr", "Cr", "Cr", "Ti", "Ti", "Ti", "Ti", "Ti"], "cartesian_positions_angstrom": [[-10.439, -9.613, -15.506], [-4.445, -8.463, -15.405], [-4.45, -10.764, -15.414], [-8.384, -10.789, -15.333], [-8.375, -8.413, -15.306], [-4.421, -1.628, -15.21], [-4.459, -6.162, -15.135], [-2.484, -5.046, -15.125], [-6.489, -2.77, -15.139], [-8.419, -6.164, -15.13], [-8.457, -1.642, -15.169], [-4.461, -3.931, -15.09], [-6.442, -7.298, -15.14], [-2.451, -0.477, -15.203], [-8.457, -3.886, -15.059], [-10.454, -7.425, -13.869], [-6.436, -0.395, -13.879], [-6.371, -9.608, -13.78], [-2.464, -2.773, -13.602], [-6.482, -5.003, -13.423], [-3.693, -9.632, -13.492], [-9.223, -9.639, -13.383], [-4.92, -7.631, -13.038], [-5.094, -2.73, -13.035], [-9.24, -5.097, -12.905], [-0.967, -0.204, -13.091], [-3.811, -0.411, -12.693], [-7.818, -2.537, -12.556], [-3.813, -5.16, -12.552], [-7.837, -7.411, -12.632], [-5.95, -1.189, -11.547], [-10.125, -6.897, -11.463], [-7.876, -9.634, -11.574], [-1.92, -1.387, -11.415], [-5.808, -6.462, -11.38], [-10.466, -9.388, -11.33], [-7.958, -4.457, -11.125], [-2.26, -3.69, -10.86], [-5.375, -9.286, -10.784], [-5.437, -3.721, -10.53], [-7.891, -0.293, -10.218], [-7.908, -6.473, -9.989], [-3.809, -6.044, -9.91], [-4.743, 0.266, -9.609], [-10.012, -8.816, -8.2], [-2.006, -2.996, -8.223], [-5.972, -8.714, -8.099], [-6.032, -2.857, -7.978], [-8.058, -1.325, -8.035], [-3.941, -7.138, -7.889], [-8.02, -7.216, -7.836], [-3.977, -1.347, -7.867], [-8.004, -5.714, -6.003], [-10.005, -10.119, -6.003], [-4.002, -5.714, -6.003], [-6.003, -10.119, -6.003], [-4.002, 0.0, -6.003], [-6.003, -4.406, -6.003], [0.0, 0.0, -6.003], [-2.001, -4.406, -6.003], [-8.004, -7.021, -4.002], [-10.005, -8.57, -4.002], [-4.002, -7.021, -4.002], [-6.003, -8.57, -4.002], [-4.002, -1.308, -4.002], [-6.003, -2.857, -4.002], [-8.004, -1.308, -4.002], [-2.001, -2.857, -4.002], [-8.004, -5.714, -2.001], [-10.005, -10.119, -2.001], [-4.002, -5.714, -2.001], [-6.003, -10.119, -2.001], [-4.002, 0.0, -2.001], [-6.003, -4.406, -2.001], [0.0, 0.0, -2.001], [-2.001, -4.406, -2.001], [-8.004, -7.021, 0.0], [-10.005, -8.57, 0.0], [-4.002, -7.021, 0.0], [-6.003, -8.57, 0.0], [-4.002, -1.308, 0.0], [-6.003, -2.857, 0.0], [-8.004, -1.308, 0.0], [-2.001, -2.857, 0.0], [-8.004, -5.714, 2.001], [-10.005, -10.119, 2.001], [-4.002, -5.714, 2.001], [-6.003, -10.119, 2.001], [-4.002, 0.0, 2.001], [-6.003, -4.406, 2.001], [0.0, 0.0, 2.001], [-2.001, -4.406, 2.001], [-8.004, -7.021, 4.002], [-10.005, -8.57, 4.002], [-4.002, -7.021, 4.002], [-6.003, -8.57, 4.002], [-4.002, -1.308, 4.002], [-6.003, -2.857, 4.002], [-8.004, -1.308, 4.002], [-2.001, -2.857, 4.002], [-8.004, -5.714, 6.003], [-10.005, -10.119, 6.003], [-4.002, -5.714, 6.003], [-6.003, -10.119, 6.003], [-4.002, 0.0, 6.003], [-6.003, -4.406, 6.003], [0.0, 0.0, 6.003], [-2.001, -4.406, 6.003], [-4.083, -1.591, 7.803], [-4.0, -7.044, 7.902], [-9.851, -8.299, 7.784], [-8.094, -1.301, 8.003], [-7.803, -6.914, 8.108], [-6.206, -3.119, 8.239], [-1.984, -3.076, 8.282], [-5.882, -8.806, 8.261], [-4.497, -0.167, 9.51], [-3.704, -5.49, 9.593], [-4.19, -10.971, 9.575], [-8.073, -4.918, 9.561], [-10.097, -9.913, 9.639], [-6.655, -10.527, 11.06], [-2.364, -4.077, 11.417], [-5.852, -5.654, 11.428], [-5.522, -1.253, 11.572], [-1.927, -1.729, 11.789], [-9.584, -9.088, 11.915], [-8.115, -0.302, 11.972], [-6.137, -8.045, 12.091], [-8.207, -4.939, 12.075], [-4.008, -7.049, 12.12], [-4.862, -3.557, 12.246], [-4.22, -9.481, 13.311], [-8.095, -2.606, 13.3], [-8.023, -7.135, 13.42], [-6.936, -9.555, 13.657], [-2.929, -2.602, 13.663], [-6.607, -4.765, 13.719], [-3.942, -5.056, 13.76], [-6.679, -0.247, 13.749], [-10.622, -7.263, 13.814], [-4.204, -0.252, 14.021], [-1.633, -0.336, 14.17], [-5.42, -7.167, 14.417], [-9.361, -4.878, 14.415], [-5.425, -2.515, 14.463], [-9.446, -9.486, 14.563], [-1.426, -2.585, 15.807], [-5.457, -9.475, 15.831], [-7.516, -1.454, 15.839], [-7.433, -3.696, 15.851], [-11.536, -10.6, 15.858], [-7.397, -6.024, 15.89], [-7.431, -8.285, 15.902], [-3.468, -8.372, 15.91], [-9.374, -7.172, 15.926], [-3.449, -1.459, 15.956], [-3.412, -3.756, 15.97], [-5.392, -4.881, 15.976], [-7.444, -10.601, 15.989], [-3.386, -6.052, 16.011], [-5.469, -0.306, 16.029], [-5.435, -7.185, 17.466], [-9.402, -4.873, 17.462], [-5.458, -2.597, 17.493], [-1.466, -0.328, 17.424], [-9.464, -9.448, 17.505], [-6.78, -9.46, 17.964], [-2.769, -7.17, 17.971], [-6.759, -4.882, 17.958], [-2.772, -2.607, 17.963], [-6.804, -0.32, 17.964], [-8.1, -7.166, 18.476], [-4.094, -4.883, 18.52], [-8.114, -2.593, 18.452], [-4.114, -0.318, 18.516], [-4.123, -9.472, 18.457], [-6.094, -6.048, 20.023], [-2.09, -3.75, 20.026], [-6.108, -1.474, 20.045], [-6.106, -10.627, 20.023], [-10.109, -8.33, 20.021], [-6.105, -8.304, 20.01], [-10.091, -6.001, 20.031], [-6.106, -3.723, 20.037], [-2.104, -1.449, 20.024], [-10.108, -10.584, 20.036], [-4.135, -7.176, 20.024], [-8.123, -4.875, 20.021], [-4.142, -2.595, 20.049], [-8.14, -0.322, 20.013], [-8.144, -9.456, 20.036], [-8.11, -7.167, 21.564], [-4.103, -4.877, 21.577], [-8.111, -2.595, 21.592], [-4.109, -0.318, 21.597], [-4.113, -9.469, 21.56], [-6.781, -9.461, 22.074], [-2.775, -7.17, 22.067], [-6.776, -4.88, 22.081], [-2.781, -2.598, 22.096], [-6.784, -0.316, 22.091], [-5.444, -7.171, 22.558], [-9.442, -4.87, 22.586], [-5.455, -2.59, 22.611], [-1.452, -0.328, 22.595], [-9.448, -9.464, 22.583], [-7.46, -6.036, 24.106], [-3.459, -3.736, 24.143], [-7.468, -1.471, 24.176], [-7.459, -10.632, 24.155], [-3.459, -8.353, 24.088], [-9.427, -7.163, 24.11], [-5.422, -4.865, 24.12], [-1.432, -2.593, 24.17], [-5.43, -0.319, 24.163], [-5.427, -9.474, 24.108], [-7.461, -8.296, 24.102], [-3.452, -5.985, 24.101], [-7.457, -3.711, 24.17], [-3.464, -1.446, 24.178], [-11.465, -10.605, 24.13], [-5.443, -7.168, 25.59], [-9.437, -4.855, 25.693], [-5.466, -2.583, 25.742], [-1.463, -0.34, 25.732], [-9.441, -9.476, 25.669], [-6.786, -9.479, 26.17], [-2.762, -7.166, 26.106], [-6.785, -4.859, 26.189], [-2.782, -2.591, 26.264], [-6.788, -0.331, 26.242], [-8.11, -7.16, 26.631], [-4.097, -4.837, 26.646], [-8.127, -2.585, 26.804], [-4.12, -0.333, 26.768], [-4.106, -9.504, 26.627]]}, "structure_relaxed_in_r2scan": {"lattice_angstrom": [[-8.004, 0.0, 0.0], [-4.002, -11.427, 0.0], [-1.669, 2.437, 43.51]], "species": ["Cr", "Cr", "Cr", "Cr", "Cr", "Cr", "Cr", "Cr", "Cr", "Cr", "Cr", "Cr", "Cr", "Cr", "Cr", "Ti", "Ti", "Ti", "Ti", "Ti", "P", "Cr", "Cr", "Cr", "Cr", "Cr", "Ti", "Ti", "Ti", "Ti", "P", "P", "P", "P", "P", "Ti", "P", "Ga", "In", "In", "Ga", "Ga", "Ga", "In", "In", "In", "In", "In", "P", "P", "P", "P", "Ga", "P", "Ga", "P", "Ga", "P", "Ga", "P", "P", "In", "P", "In", "P", "In", "P", "In", "Ga", "P", "Ga", "P", "Ga", "P", "Ga", "P", "P", "In", "P", "In", "P", "In", "P", "In", "Ga", "P", "Ga", "P", "Ga", "P", "Ga", "P", "P", "In", "P", "In", "P", "In", "P", "In", "Ga", "P", "Ga", "P", "Ga", "P", "Ga", "P", "P", "P", "In", "P", "P", "In", "In", "In", "Ga", "Ga", "Ga", "Ga", "P", "In", "Ti", "Ti", "In", "P", "In", "P", "P", "P", "P", "P", "Ti", "Ti", "Ti", "Cr", "Cr", "Cr", "Ti", "Cr", "Cr", "P", "Ti", "Ti", "Ti", "Ti", "Ti", "Cr", "Cr", "Cr", "Cr", "Cr", "Cr", "Cr", "Cr", "Cr", "Cr", "Cr", "Cr", "Cr", "Cr", "Cr", "Ti", "Ti", "Ti", "Ti", "Ti", "Cr", "Cr", "Cr", "Cr", "Cr", "Ti", "Ti", "Ti", "Ti", "Ti", "Cr", "Cr", "Cr", "Cr", "Cr", "Cr", "Cr", "Cr", "Cr", "Cr", "Cr", "Cr", "Cr", "Cr", "Cr", "Ti", "Ti", "Ti", "Ti", "Ti", "Cr", "Cr", "Cr", "Cr", "Cr", "Ti", "Ti", "Ti", "Ti", "Ti", "Cr", "Cr", "Cr", "Cr", "Cr", "Cr", "Cr", "Cr", "Cr", "Cr", "Cr", "Cr", "Cr", "Cr", "Cr", "Ti", "Ti", "Ti", "Ti", "Ti", "Cr", "Cr", "Cr", "Cr", "Cr", "Ti", "Ti", "Ti", "Ti", "Ti"], "cartesian_positions_angstrom": [[-10.463, -9.59, -15.482], [-4.457, -8.433, -15.359], [-4.478, -10.768, -15.362], [-8.372, -10.764, -15.338], [-8.362, -8.391, -15.318], [-4.422, -1.587, -15.2], [-4.462, -6.14, -15.114], [-2.477, -5.041, -15.09], [-6.484, -2.738, -15.137], [-8.427, -6.172, -15.116], [-8.459, -1.632, -15.152], [-4.452, -3.915, -15.056], [-6.436, -7.28, -15.126], [-2.448, -0.478, -15.178], [-8.46, -3.866, -15.055], [-10.465, -7.413, -13.827], [-6.452, -0.358, -13.883], [-6.371, -9.602, -13.753], [-2.486, -2.756, -13.568], [-6.491, -4.985, -13.417], [-3.69, -9.619, -13.434], [-9.207, -9.603, -13.429], [-4.916, -7.63, -12.985], [-5.133, -2.711, -13.059], [-9.262, -5.072, -12.904], [-0.962, -0.183, -13.028], [-3.855, -0.391, -12.754], [-7.86, -2.546, -12.64], [-3.832, -5.183, -12.54], [-7.853, -7.392, -12.695], [-6.002, -1.136, -11.543], [-10.18, -6.985, -11.416], [-7.83, -9.608, -11.602], [-2.001, -1.4, -11.392], [-5.868, -6.472, -11.344], [-10.394, -9.639, -11.325], [-8.004, -4.401, -11.099], [-2.323, -3.708, -10.818], [-5.326, -9.309, -10.738], [-5.461, -3.686, -10.563], [-8.03, -0.371, -10.241], [-8.032, -6.457, -10.044], [-3.801, -5.951, -9.89], [-4.614, 0.274, -9.587], [-10.044, -8.841, -8.24], [-1.968, -3.021, -8.209], [-5.998, -8.666, -8.078], [-6.006, -2.873, -8.002], [-8.035, -1.337, -8.035], [-3.95, -7.117, -7.899], [-8.065, -7.196, -7.87], [-3.944, -1.374, -7.848], [-8.004, -5.714, -6.003], [-10.005, -10.119, -6.003], [-4.002, -5.714, -6.003], [-6.003, -10.119, -6.003], [-4.002, 0.0, -6.003], [-6.003, -4.406, -6.003], [0.0, 0.0, -6.003], [-2.001, -4.406, -6.003], [-8.004, -7.021, -4.002], [-10.005, -8.57, -4.002], [-4.002, -7.021, -4.002], [-6.003, -8.57, -4.002], [-4.002, -1.308, -4.002], [-6.003, -2.857, -4.002], [-8.004, -1.308, -4.002], [-2.001, -2.857, -4.002], [-8.004, -5.714, -2.001], [-10.005, -10.119, -2.001], [-4.002, -5.714, -2.001], [-6.003, -10.119, -2.001], [-4.002, 0.0, -2.001], [-6.003, -4.406, -2.001], [0.0, 0.0, -2.001], [-2.001, -4.406, -2.001], [-8.004, -7.021, 0.0], [-10.005, -8.57, 0.0], [-4.002, -7.021, 0.0], [-6.003, -8.57, 0.0], [-4.002, -1.308, 0.0], [-6.003, -2.857, 0.0], [-8.004, -1.308, 0.0], [-2.001, -2.857, 0.0], [-8.004, -5.714, 2.001], [-10.005, -10.119, 2.001], [-4.002, -5.714, 2.001], [-6.003, -10.119, 2.001], [-4.002, 0.0, 2.001], [-6.003, -4.406, 2.001], [0.0, 0.0, 2.001], [-2.001, -4.406, 2.001], [-8.004, -7.021, 4.002], [-10.005, -8.57, 4.002], [-4.002, -7.021, 4.002], [-6.003, -8.57, 4.002], [-4.002, -1.308, 4.002], [-6.003, -2.857, 4.002], [-8.004, -1.308, 4.002], [-2.001, -2.857, 4.002], [-8.004, -5.714, 6.003], [-10.005, -10.119, 6.003], [-4.002, -5.714, 6.003], [-6.003, -10.119, 6.003], [-4.002, 0.0, 6.003], [-6.003, -4.406, 6.003], [0.0, 0.0, 6.003], [-2.001, -4.406, 6.003], [-4.1, -1.606, 7.805], [-3.996, -7.036, 7.905], [-9.833, -8.284, 7.774], [-8.116, -1.302, 7.998], [-7.78, -6.908, 8.116], [-6.223, -3.105, 8.236], [-2.002, -3.083, 8.299], [-5.85, -8.816, 8.268], [-4.465, -0.156, 9.52], [-3.674, -5.49, 9.577], [-4.154, -10.933, 9.538], [-8.095, -4.912, 9.568], [-10.062, -9.898, 9.636], [-6.625, -10.56, 11.076], [-2.456, -4.167, 11.49], [-5.869, -5.653, 11.445], [-5.574, -1.237, 11.548], [-1.898, -1.777, 11.757], [-9.56, -9.09, 11.916], [-8.103, -0.266, 11.935], [-6.099, -8.074, 12.079], [-8.239, -4.961, 12.074], [-3.942, -6.924, 12.062], [-4.904, -3.527, 12.228], [-4.147, -9.407, 13.4], [-8.104, -2.57, 13.339], [-7.976, -7.132, 13.459], [-6.934, -9.559, 13.652], [-2.932, -2.621, 13.648], [-6.633, -4.736, 13.702], [-3.996, -5.027, 13.759], [-6.708, -0.177, 13.736], [-10.584, -7.208, 13.776], [-4.223, -0.21, 13.946], [-1.627, -0.301, 14.114], [-5.404, -7.132, 14.395], [-9.391, -4.858, 14.407], [-5.436, -2.477, 14.462], [-9.43, -9.437, 14.573], [-1.441, -2.569, 15.806], [-5.444, -9.436, 15.833], [-7.518, -1.422, 15.841], [-7.447, -3.67, 15.842], [-11.519, -10.577, 15.847], [-7.409, -5.99, 15.884], [-7.413, -8.261, 15.887], [-3.454, -8.317, 15.907], [-9.377, -7.135, 15.915], [-3.442, -1.433, 15.907], [-3.433, -3.733, 15.955], [-5.407, -4.844, 15.954], [-7.425, -10.572, 15.943], [-3.4, -6.007, 15.986], [-5.463, -0.285, 16.004], [-5.437, -7.149, 17.473], [-9.42, -4.85, 17.466], [-5.46, -2.558, 17.482], [-1.47, -0.296, 17.418], [-9.454, -9.437, 17.489], [-6.774, -9.431, 17.956], [-2.772, -7.15, 17.983], [-6.771, -4.854, 17.959], [-2.772, -2.575, 17.958], [-6.802, -0.294, 17.96], [-8.1, -7.146, 18.473], [-4.103, -4.852, 18.509], [-8.116, -2.569, 18.452], [-4.109, -0.294, 18.5], [-4.116, -9.447, 18.46], [-6.096, -6.026, 20.038], [-2.085, -3.736, 20.039], [-6.104, -1.46, 20.045], [-6.099, -10.611, 20.025], [-10.101, -8.32, 20.026], [-6.092, -8.275, 20.025], [-10.089, -5.978, 20.033], [-6.102, -3.693, 20.038], [-2.093, -1.418, 20.033], [-10.104, -10.562, 20.04], [-4.135, -7.155, 20.039], [-8.125, -4.854, 20.03], [-4.133, -2.574, 20.047], [-8.138, -0.299, 20.026], [-8.133, -9.437, 20.033], [-8.11, -7.15, 21.576], [-4.106, -4.854, 21.593], [-8.108, -2.573, 21.606], [-4.106, -0.302, 21.608], [-4.113, -9.45, 21.58], [-6.781, -9.442, 22.088], [-2.78, -7.148, 22.08], [-6.777, -4.86, 22.105], [-2.777, -2.578, 22.114], [-6.78, -0.301, 22.112], [-5.452, -7.149, 22.584], [-9.448, -4.85, 22.602], [-5.45, -2.572, 22.632], [-1.451, -0.308, 22.62], [-9.452, -9.452, 22.597], [-7.468, -6.018, 24.139], [-3.461, -3.726, 24.187], [-7.468, -1.461, 24.209], [-7.463, -10.624, 24.176], [-3.458, -8.332, 24.117], [-9.419, -7.152, 24.131], [-5.424, -4.844, 24.163], [-1.426, -2.576, 24.198], [-5.427, -0.307, 24.193], [-5.429, -9.459, 24.147], [-7.466, -8.279, 24.13], [-3.456, -5.969, 24.13], [-7.462, -3.682, 24.193], [-3.462, -1.421, 24.211], [-11.472, -10.576, 24.164], [-5.452, -7.15, 25.638], [-9.44, -4.834, 25.728], [-5.456, -2.566, 25.799], [-1.457, -0.321, 25.775], [-9.443, -9.469, 25.703], [-6.788, -9.473, 26.212], [-2.752, -7.147, 26.141], [-6.787, -4.833, 26.237], [-2.775, -2.575, 26.319], [-6.783, -0.308, 26.291], [-8.084, -7.153, 26.665], [-4.103, -4.839, 26.705], [-8.125, -2.565, 26.839], [-4.118, -0.326, 26.816], [-4.11, -9.467, 26.671]]}}], "notes_on_the_results": {"notes": ["in its cell the two crystals have mixed, so the interface isn't abrupt: the barrier there is that of the mixed layer found, and not of the contact's own crystal and face, and the interface energy includes the heat of that reaction, as far as this thin cell and short search let it go", "the search could add or remove atoms at the chemical potentials given, as if from a reservoir, and the interface energy includes what that gained; had the two crystals been their only source, with pure elements left over or the alloy's proportions shifted, the same cells would give 0.23 J/m², or less if those elements reacted in turn"]}, "run_times": ["structure search with the learned potential PET-MAD (237 atoms): 1,015 s on 16 vCPUs (Intel Xeon).", "r²SCAN relaxation in our DFT code (237 atoms): 520 s on 60 vCPUs (AMD EPYC).", "r²SCAN single point in our DFT code (237 atoms): 1,415 s on 60 vCPUs (Intel Xeon)."]}